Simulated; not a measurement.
{"formula": "Rb2BaThSe4", "space_group": "P2/m", "property": "orbital make-up of the electronic states", "method": {"name": "r²SCAN+rVV10, with Löwdin's projections of the states", "program": "our DFT code", "known_error": "In our tests on 61 crystals, our DFT code and VASP agreed within 0.05 eV on a centre and 1 point on a share nine times in ten, but another choice of orbitals often changes a share by 10 to 60% of itself, and typically moves a centre by 0.1 eV, or by 0.3 for an early metal's d and 0.7 for a metal's p."}, "notes": ["Our DFT code projects the states on free atoms' orbitals, made orthogonal by Löwdin's method, and our own script averages over energy, so counts and shares are approximate.", "A shell's centre is the mean energy of the middle 80% of its filled states, over all its element's atoms, and its marks are the means around their 10% and 90% points. Its count includes its share of the bonds, so a formally empty shell has one too.", "Energies are from the valence-band top, and states are counted down to −12 eV, or −17 for Rb 4p, Ba 5p, Th 6d and Se 4p. A shell may have gaps between its marks, so its centre is a mean and needn't be a level. Weight in a distant band can pull a mark far out, and the centre too.", "The shares of the highest filled and the lowest empty state are means over any states that are degenerate with them. Those within 0.3 eV can differ, since a flatter band nearby can outweigh that state.", "In reality the 5f states of Th are much changed by spin–orbit coupling and by correlation, which are left out, so their figures are only a rough guide.", "The rest of the states lies in shells that aren't named, such as most elements' outer s, or in no orbital, as between the atoms. Most metals' empty p shells aren't projected on, so their neighbours' counts and shares take in part of that weight.", "The empty d shell of Ba is projected on for the shares, and not for the counts.", "The d shells of Ba and Th are wide enough to take in part of the neighbours' states, so their weight in the filled states can be too high.", "The f shell of Th is empty in the free atom, so its count is mixed in from other states, and its weight in the filled states depends much on the projection.", "r²SCAN puts the empty f levels of Th too low, so their share of the lowest empty states can be too high.", "These states are calculated without spin–orbit coupling, which would split Ba 5p, Rb 4p, Se 4p, Th 5f and Th 6d.", "The remaining notes are on the crystal's structure and ground state.", "The gap in r²SCAN+rVV10 is typically 20 to 30% too narrow, by our tests."], "structure": {"cell": {"a": 7.958, "b": 4.493, "c": 8.274, "beta": 108.1}, "sites": [["Rb", "1a", 0, 0, 0], ["Rb", "1e", 0.5, 0.5, 0], ["Ba", "1f", 0, 0.5, 0.5], ["Th", "1g", 0.5, 0, 0.5], ["Se", "2m", 0.2697, 0, 0.7091], ["Se", "2n", 0.2892, 0.5, 0.2966]], "relaxed_in": "r²SCAN+rVV10", "starting_structure": "a calculated one from the Alexandria database"}, "values": {"filled_shells": {"Rb 4p": {"electrons_per_atom": 6.0, "centre_eV": -10.36, "lower_mark_eV": -11.0, "upper_mark_eV": -9.7}, "Ba 5p": {"electrons_per_atom": 6.0, "centre_eV": -11.82, "lower_mark_eV": -12.4, "upper_mark_eV": -10.6}, "Th 6d": {"electrons_per_atom": 2.2, "centre_eV": null, "lower_mark_eV": null, "upper_mark_eV": -1.1}, "Th 5f": {"electrons_per_atom": 0.6, "centre_eV": -0.8, "lower_mark_eV": -3.0, "upper_mark_eV": -0.3}, "Se 4p": {"electrons_per_atom": 5.0, "centre_eV": -1.16, "lower_mark_eV": -2.2, "upper_mark_eV": -0.4}}, "shares_within_0.3_eV_of_the_valence_band_top_percent": {"Se 4p": 91, "Th 5f": 3, "Th 6d": 2, "Ba 5d": 1, "the rest": 3}, "shares_within_0.3_eV_of_the_conduction_band_bottom_percent": {"Th 6d": 63, "Ba 5d": 8, "Se 4p": 6, "Th 5f": 5, "the rest": 18}, "shares_of_the_highest_filled_state_percent": {"Se 4p": 92, "Th 5f": 5, "the rest": 3}, "shares_of_the_lowest_empty_state_percent": {"Th 6d": 62, "Ba 5d": 13, "Se 4p": 5, "the rest": 19}}, "ground_state": {"method": "r²SCAN+rVV10", "program": "our DFT code", "energy_above_hull_meV_per_atom": 16, "magnetic_order": "none"}, "notes_on_the_results": {"notes": ["Part of Th 6d lies far down, among the s bands, which pull its lower mark down to −11.1 eV, and can pull its centre too, which comes out at −2.68 eV, so neither is given as a value.", "The highest energy at which Rb 4p holds most of the states is −9.48 eV, and the next band begins 6.65 eV above that. The highest energy at which Ba 5p holds most of the states is −11.73 eV, with no empty range between that and the next filled states."]}, "run_times": {"this_property": ["Our DFT code, r²SCAN+rVV10 single point with density of states, 2 runs (8 atoms, 96 k-points, 728-point k-mesh for the density of states): 42 to 48 s each on 16 vCPUs (Intel Xeon).", "Of these, the runs added for the analysis of the shells (methods run: r²SCAN+rVV10) used 11 vCPU-minutes.", "Of these, the runs added for the analysis of the band edges (methods run: r²SCAN+rVV10) used 13 vCPU-minutes.", "A calculation may also rest on runs that weren't added for it."]}}